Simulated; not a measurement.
{"formula": "C12H14N4O2", "space_group": "P2_1/c", "property": "band gap", "method": {"name": "HSE06, without phonons or spin–orbit coupling, but for the values that name the coupling", "program": "dft", "known_error": "In our tests on crystals of molecules or rare-gas atoms, HSE06's gap was 2 to 4.6 eV narrower than our G₀W₀'s and 3.8 narrower than one measured band gap, though 0.3 above one edge of absorption."}, "notes": ["HSE06's band edges were sought on its k-mesh, at points where the ground state's bands lie at or near their edges, and where its own levels pointed to a narrower gap. So a place that symmetry doesn't fix is usually taken from those bands, and is only rough.", "Coordinates of k are in the reciprocal axes of the conventional cell."], "values": {"band_gap_eV": 4.12, "gap_type": "indirect", "valence_top_at": "Γ", "conduction_bottom_at": "zone-boundary point k = (0, 0, 0.5)", "least_direct_gap_eV": 4.2, "least_direct_gap_at": "near k = (0, 0, 0.2)", "band_gap_with_spin_orbit_eV": 4.13}, "structure": {"cell": {"a": 8.253, "b": 8.163, "c": 9.316, "beta": 119.95}, "sites": [["C", "4e", 0.0234, 0.2208, 0.1645], ["C", "4e", 0.0894, 0.0398, 0.5303], ["C", "4e", 0.1491, 0.6478, 0.4806], ["C", "4e", 0.2945, 0.5885, 0.4422], ["C", "4e", 0.3133, 0.2234, 0.6514], ["C", "4e", 0.37, 0.0983, 0.5883], ["H", "4e", 0.018, 0.705, 0.7616], ["H", "4e", 0.1082, 0.1185, 0.2414], ["H", "4e", 0.2694, 0.458, 0.4118], ["H", "4e", 0.2897, 0.6531, 0.3377], ["H", "4e", 0.4314, 0.5996, 0.5528], ["H", "4e", 0.3813, 0.1665, 0.2186], ["H", "4e", 0.5042, 0.0852, 0.5957], ["O", "4e", 0.1628, 0.6301, 0.6158], ["N", "4e", 0.1352, 0.1852, 0.6149], ["N", "4e", 0.2308, 0.5155, 0.0134]], "relaxed_in": "r²SCAN+rVV10", "starting_structure": "a measured one from the Crystallography Open Database"}, "ground_state": {"method": "r²SCAN+rVV10", "program": "dft", "energy_above_hull_meV_per_atom": 209, "band_gap_eV": 3.32, "magnetic_order": "none"}, "notes_on_the_results": {"notes": ["The gap with spin–orbit coupling is HSE06's, plus the 0.01 eV that the coupling adds to the gap in r²SCAN on this structure.", "The remaining notes are on the crystal's structure and ground state.", "Its volume ends 9% smaller and its cell's b ends 6% shorter than in the measured structure from which it began. The calculation leaves out thermal and zero-point expansion."]}, "run_times": {"this_property": ["HSE06 single point with band energies (64 atoms, 12 k-points, bands at 8 k-points): 33 s on 16 vCPUs (AMD EPYC).", "r²SCAN single point, 2 runs (64 atoms): 8 s (3×3×3 k-mesh) and 14 s (72 k-points) on 16 vCPUs.", "r²SCAN single point with band energies, 3 runs (64 atoms, 3×3×3 k-mesh): from 11 s (bands at 14 k-points) to 27 s (bands at 96 k-points) on 16 vCPUs (AMD EPYC), summing to 53 s.", "r²SCAN+SOC single point with band energies (64 atoms, 3×3×3 k-mesh, with a search for the band edges over many further k-points): 23 s on 16 vCPUs (AMD EPYC).", "Together these used 35 vCPU-minutes.", "Of these, the runs added for a study of the band edges with spin–orbit coupling (methods run: r²SCAN, r²SCAN+SOC) used 26 vCPU-minutes.", "A calculation may also rest on runs that weren't added for it."]}}